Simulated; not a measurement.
{"formula": "Sr2MnWO6", "space_group": "P2_1/c", "property": "surface energy and band edges", "of": {"face": "(0 0 1)", "terminations": ["O, with 2 Sr at 0.12 Å beneath it as cut", "2 O, with MnW at 0.27 Å beneath it as cut"]}, "method": {"name": "r²SCAN+U (U = 1.7 eV on Mn and 3 eV on W) on a slab, with HSE06 for the band edges that are marked so", "program": "dft", "known_error": "Magnets with a gap are untested, and on ten faces of other crystals ionisation energies were on average 0.8 eV too low in r²SCAN and 0.4 eV off in HSE06, and up to 1.7 and 1.1 too low. No slab in those tests had a U."}, "notes": ["The slab was started in the crystal's magnetic order, and no other was tried at the face.", "The band edges are the crystal's own, and leave out the face's states in the gap, which either side may hold.", "The moments are sizes, for each element's outermost atoms, however deep those lie. Each is within a sphere whose radius is about 0.4 of its atom's shortest bond, so a change in that bond at the face changes the value by that alone.", "The cut breaks 18.6 Sr–O (2.54 to 2.82 Å), 3.1 Mn–O (2.16 Å) and 3.1 W–O (1.92 Å) bonds per nm², for the two new faces together.", "The slab's two sides differ, so its energy and stress are their means, and any pair of numbers is in the order of the terminations.", "With a U, the d or f electrons at a face may have several states, and no other was sought.", "The slab is bare and stoichiometric. A learned potential (PET-OMat) chose its cut and starting positions, from which r²SCAN+U relaxed it, with its middle held. A reconstruction may have been missed.", "The values leave out spin–orbit coupling.", "The remaining notes are on the crystal's structure and ground state.", "In our tests on oxides of divalent Mn or Ni, the gap in r²SCAN with a U was mostly too narrow, by up to 1.8 eV.", "r²SCAN+U can choose the wrong magnetic order, or give one to a crystal that really has none."], "caution": "The crystal's structure or ground state is in some doubt; see the notes after the results.", "values": {"mean_surface_energy_J_per_m2": 1.22, "ionisation_energy_eV": [3.19, 5.2], "electron_affinity_eV": [0.93, 2.95], "ionisation_energy_hse06_eV": [3.78, 5.82], "electron_affinity_hse06_eV": [0.69, 2.74], "filled_surface_states_above_valence_top_eV": 0.45, "mean_tensile_surface_stress_averaged_over_directions_N_per_m": 1.3, "outer_atoms_move_out_from_slab_middle_A": [{"O": 0.01}, {"O": {"least": -0.22, "greatest": 0.0}}], "moment_within_spheres_of_topmost_atoms_μB": [{"Mn": 4.11}, {"Mn": 4.21}], "their_moment_within_spheres_in_the_crystal_μB": [{"Mn": 4.2}, {"Mn": 4.2}]}, "structure": {"cell": {"a": 5.679, "b": 5.694, "c": 9.819, "beta": 125.24}, "sites": [["Sr", "4e", 0.2543, 0.028, 0.7495], ["Mn", "2a", 0, 0, 0], ["W", "2d", 0.5, 0, 0.5], ["O", "4e", 0.2006, 0.0135, 0.2648], ["O", "4e", 0.2665, 0.7041, 0.0325], ["O", "4e", 0.3332, 0.2323, 0.0347]], "relaxed_in": "r²SCAN+U (U = 1.7 eV on Mn and 3 eV on W)", "starting_structure": "a measured one from the Crystallography Open Database", "slab": {"atoms": 120, "thickness_A": 24.1, "surface_cell": {"a": 5.69, "b": 11.36, "gamma": 90.0}}}, "ground_state": {"method": "r²SCAN+U", "program": "dft", "energy_above_hull_meV_per_atom": 0, "magnetic_order": "antiferromagnetic"}, "notes_on_the_results": {"notes": ["Another cut of this face gives 1.27 J/m².", "The remaining notes are on the crystal's structure and ground state.", "In rougher runs, whose k-points may differ, another magnetic order has nearly the lowest one's energy, and a gap in r²SCAN+U that is about 0.4 eV narrower."]}, "run_times": {"this_property": ["The learned potential PET-OMat, first guess at the structure, which DFT may not use (40 atoms): 10 s on 4 vCPUs (AMD EPYC).", "The learned potential PET-OMat, screening and relaxations of candidate slabs, 4 runs: from 92 s (at most 96 atoms, 1 face) to 8.7 min (at most 200 atoms, 9 faces) on 16 vCPUs, summing to 20 min.", "r²SCAN+U relaxation in a fixed cell, 7 runs (spin-polarised, cell with vacuum): from 2.1 min (80 atoms, 4 k-points, 9 steps) to 7.4 min (120 atoms, 6 k-points, 12 steps) on 16 vCPUs (AMD EPYC), summing to 29 min.", "r²SCAN+U single point, 14 runs (spin-polarised): from 24 s (40 atoms, 24 k-points) to 4.7 min (120 atoms, 9 k-points, cell with vacuum) on 16 vCPUs (AMD EPYC), summing to 30 min.", "r²SCAN+U single point with band energies, 4 runs (spin-polarised): from 15 s (40 atoms, 18 k-points, bands at 1 k-point) to 11 min (120 atoms, 8 k-points, bands at 22 k-points, cell with vacuum) on 16 vCPUs (AMD EPYC), summing to 29 min.", "HSE06 single point with band energies (40 atoms, 18 k-points, bands at 5 k-points, spin-polarised): 1.8 min on 32 vCPUs (AMD EPYC).", "HSE06 single point, 3 runs (80 atoms, spin-polarised, cell with vacuum): from 69 min (6 k-points) to 1.7 h (4 k-points) on 32 vCPUs (AMD EPYC), summing to 4.4 h.", "Together these used 170 vCPU-hours.", "These runs were for 4 cuts of its faces together."]}}